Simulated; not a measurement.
{"formula": "Na2Pb3Br8", "space_group": "C2/m", "property": "refractive index and optical absorption", "method": {"name": "r²SCAN+rVV10 by independent particles, moved to HSE06's gap, without excitons, local fields, phonons or spin–orbit coupling", "program": "dft", "known_error": "In our tests on 54 crystals with direct gaps over 1.2 eV, it missed the refractive index measured below the gap by 3% on average, while Abbe numbers were about a quarter too high, and absorption near the edge was often only half the measured."}, "notes": ["If p, d or f levels of Pb form a band edge, spin–orbit coupling mixes them, which can shrink the spread between polarisations.", "The onsets share the error of HSE06's gap. In our tests on ten halides of Tl or Pb, HSE06 without spin–orbit coupling missed the measured gap by 0.3 eV on average, either way.", "In our tests on five halides of Tl or Pb, HSE06's gap with the coupling was 0.4 to 1.0 eV narrower than the measured one.", "Coordinates of k are in the reciprocal axes of the conventional cell.", "The remaining notes are on the crystal's structure and ground state.", "Without spin–orbit coupling, the gap in r²SCAN+rVV10 of a halide of Tl or Pb is typically about 10% too narrow.", "With spin–orbit coupling a gap in r²SCAN+rVV10 is usually too narrow, so it needn't be nearer the real one than the gap without."], "caution": "Some of these results are doubtful; see the notes after them.", "values": {"refractive_index_at_long_wavelengths": 2.04, "electronic_permittivity": 4.17, "refractive_index_at_589_nm": 2.13, "birefringence_at_long_wavelengths": 0.006, "birefringence_at_589_nm": 0.008, "abbe_number": 17, "onset_of_direct_absorption_at_1_per_μm_eV": 3.94, "onset_above_band_gap_eV": 0.13, "onset_of_direct_absorption_at_10_per_μm_eV": 4.34, "direct_absorption_at_589_nm_per_μm": 0, "efficiency_of_an_ideal_solar_cell_0.5_μm_thick_by_direct_absorption_percent": 0.1}, "structure": {"cell": {"a": 13.55, "b": 8.687, "c": 7.422, "beta": 91.28}, "sites": [["Na", "4i", 0.2793, 0, 0.989], ["Pb", "2a", 0, 0, 0], ["Pb", "4h", 0, 0.2531, 0.5], ["Br", "4i", 0.1347, 0, 0.3278], ["Br", "4i", 0.3784, 0, 0.6498], ["Br", "8j", 0.1342, 0.2347, 0.8334]], "relaxed_in": "r²SCAN+rVV10", "starting_structure": "a calculated one from the Alexandria database"}, "ground_state": {"method": "r²SCAN+rVV10", "program": "dft", "energy_above_hull_meV_per_atom": 49, "magnetic_order": "none"}, "notes_on_the_results": {"notes": ["Every transition is moved up by 0.45 eV, which makes the least direct gap 3.81 eV, as in HSE06. That is also its band gap.", "The transition across r²SCAN+rVV10's least direct gap, at the zone-boundary point k = (1, 0, 0), is allowed: its Kane energy 2|p|²/m is 1.03 eV, as a mean over polarisations.", "Some polarisation reaches 1 per μm at 3.83 eV, and at 4.25 eV all of them do, a spread of 0.42 eV. The first polarisation lies at 4° from a and the last along c, 86° apart.", "Up to 11 eV, the mean ε₂, smoothed by 0.1 eV, has peaks of 10 at 5.7 eV and 3.9 at 9.9 eV.", "Spin–orbit coupling, which is left out, narrows the least direct gap by 0.56 eV, and may move the onsets by as much.", "The remaining notes are on the crystal's structure and ground state.", "The crystal's relaxation moved far from the starting structure."]}, "run_times": {"this_property": ["HSE06 single point with band energies (13 atoms, 18 k-points, bands at 4 k-points): 12 s on 16 vCPUs (AMD EPYC).", "r²SCAN+rVV10 single point with independent-particle optics (13 atoms, 48 k-points, 12-point k-mesh for the optics, 133 bands, k·p interpolation between the k-points): 1.9 min on 4 vCPUs (Intel Xeon).", "r²SCAN+rVV10 single point with independent-particle optics (13 atoms, 48 k-points, 1 k-point for the optics, 31 empty bands): 62 s on 4 vCPUs (Intel Xeon).", "Together these used 15 vCPU-minutes."]}}